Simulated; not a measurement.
{"formula": "Mg3Sb2", "space_group": "P-3m1", "property": "formation and cohesive energy", "units": {"formation energy": "eV per atom", "cohesive energy": "eV per atom"}, "notes": ["The measured volume is a single paper's, mostly at room temperature, and other papers' can differ from it by 1 or 2%.", "These energies are for 0 K, without zero-point motion, and without spin–orbit coupling unless their method names it.", "The starting structure is a measured one from the Crystallography Open Database, with 5 atoms in the primitive cell.", "A method without structure_from relaxed the crystal itself. Its time sums all of its runs on this crystal, with any search of magnetic orders. A method with structure_from starts from that ground state, whose runs its time leaves out, and so does one with relaxed_again_from, which then relaxes the crystal by its own method. Runs on elements and free atoms, which many crystals share, are mostly left out too. Machines differ, so like runs' times can differ severalfold. K-points are counted before symmetry."], "calculated": {"learned potentials": [{"method": "MACE-MPA-0 (a learned potential that was trained on PBE), at its own relaxed structure and not DFT's", "program": "UPET 0.3.1; MACE 0.3.16; ASE 3.30", "values": {"formation energy": -0.359}, "vCPU_hours": 0.39, "longest_run": "The learned potentials MACE-MPA-0, PET-MAD, PET-OMat and PET-OMATPES, relaxation in each (32 atoms): 68 s on 4 vCPUs (AMD EPYC)", "time_is_shared_with": ["PET-MAD", "PET-OMATPES", "PET-OMat"]}, {"method": "PET-MAD (a learned potential that was trained on r²SCAN), at its own relaxed structure and not DFT's", "program": "UPET 0.3.1; MACE 0.3.16; ASE 3.30", "values": {"formation energy": -0.497}, "vCPU_hours": 0.39, "longest_run": "The learned potentials MACE-MPA-0, PET-MAD, PET-OMat and PET-OMATPES, relaxation in each (32 atoms): 68 s on 4 vCPUs (AMD EPYC)", "time_is_shared_with": ["PET-OMATPES", "PET-OMat", "MACE-MPA-0"]}, {"method": "PET-OMat (a learned potential that was trained on PBE), at its own relaxed structure and not DFT's", "program": "UPET 0.3.1; MACE 0.3.16; ASE 3.30", "values": {"formation energy": -0.351}, "vCPU_hours": 0.39, "longest_run": "The learned potentials MACE-MPA-0, PET-MAD, PET-OMat and PET-OMATPES, relaxation in each (32 atoms): 68 s on 4 vCPUs (AMD EPYC)", "time_is_shared_with": ["PET-MAD", "PET-OMATPES", "MACE-MPA-0"]}, {"method": "PET-OMATPES (a learned potential that was trained on r²SCAN), at its own relaxed structure and not DFT's", "program": "UPET 0.3.1; MACE 0.3.16; ASE 3.30", "values": {"formation energy": -0.484}, "vCPU_hours": 0.39, "longest_run": "The learned potentials MACE-MPA-0, PET-MAD, PET-OMat and PET-OMATPES, relaxation in each (32 atoms): 68 s on 4 vCPUs (AMD EPYC)", "time_is_shared_with": ["PET-MAD", "PET-OMat", "MACE-MPA-0"]}], "the local density approximation": [{"method": "LDA", "program": "our DFT code", "notes": ["Its PAW files were made for PBE, and in tests two programs' LDA formation energies typically differed by 0.01 eV per atom, and by 0.02 in oxides."], "values": {"formation energy": -0.406}, "volume_above_measured_percent": -4.8, "vCPU_hours": 0.033, "longest_run": "Our DFT code, LDA single point with band energies (5 atoms, 240 k-points, bands at 140 k-points): 9 s on 4 vCPUs (Intel Xeon)"}], "GGAs": [{"method": "AM05", "program": "VASP 6.6.1", "values": {"formation energy": -0.341}, "volume_above_measured_percent": -1.4}, {"method": "BLYP", "program": "our DFT code", "values": {"formation energy": -0.459}, "volume_above_measured_percent": 6.1, "vCPU_hours": 0.033, "longest_run": "Our DFT code, BLYP relaxation (5 atoms, 196 k-points, 5 steps): 7 s on 4 vCPUs (AMD EPYC)"}, {"method": "PBE", "program": "VASP 6.6.1", "values": {"formation energy": -0.373}, "volume_above_measured_percent": 1.6}, {"method": "PBE", "program": "our DFT code", "values": {"formation energy": -0.376}, "volume_above_measured_percent": 1.6, "vCPU_hours": 0.036, "longest_run": "Our DFT code, PBE relaxation (5 atoms, 196 k-points, 5 steps): 11 s on 4 vCPUs (Intel Xeon)"}, {"method": "PBEsol", "program": "our DFT code", "values": {"formation energy": -0.382}, "volume_above_measured_percent": -1.6, "vCPU_hours": 0.037, "longest_run": "Our DFT code, PBEsol relaxation (5 atoms, 196 k-points, 4 steps): 9 s on 4 vCPUs (Intel Xeon)"}, {"method": "PBEsol", "program": "VASP 6.6.1", "values": {"formation energy": -0.378}, "volume_above_measured_percent": -1.6}, {"method": "revPBE", "program": "our DFT code", "values": {"formation energy": -0.377}, "volume_above_measured_percent": 3.9, "vCPU_hours": 0.046, "longest_run": "Our DFT code, revPBE relaxation (5 atoms, 196 k-points, 5 steps): 12 s on 4 vCPUs (Intel Xeon)"}, {"method": "RPBE", "program": "our DFT code", "values": {"formation energy": -0.376}, "volume_above_measured_percent": 4.6, "vCPU_hours": 0.039, "longest_run": "Our DFT code, RPBE relaxation (5 atoms, 196 k-points, 5 steps): 12 s on 4 vCPUs (Intel Xeon)"}], "GGAs with dispersion forces": [{"method": "BEEF-vdW", "program": "VASP 6.6.1", "values": {"formation energy": -0.35}, "volume_above_measured_percent": 3.5}, {"method": "optB86b-vdW", "program": "VASP 6.6.1", "values": {"formation energy": -0.403}, "volume_above_measured_percent": -0.2}, {"method": "optB88-vdW", "program": "VASP 6.6.1", "values": {"formation energy": -0.443}, "volume_above_measured_percent": 0.9}, {"method": "PBE+D3", "program": "our DFT code", "values": {"formation energy": -0.37}, "volume_above_measured_percent": -3.5, "vCPU_hours": 0.031, "longest_run": "Our DFT code, PBE+D3 relaxation (5 atoms, 196 k-points, 5 steps): 7 s on 4 vCPUs (AMD EPYC)"}, {"method": "rev-vdW-DF2", "program": "VASP 6.6.1", "values": {"formation energy": -0.402}, "volume_above_measured_percent": 0.2}, {"method": "revPBE+D3", "program": "our DFT code", "values": {"formation energy": -0.363}, "volume_above_measured_percent": -5.7, "vCPU_hours": 0.041, "longest_run": "Our DFT code, revPBE+D3 relaxation (5 atoms, 196 k-points, 6 steps): 13 s on 4 vCPUs (Intel Xeon)"}, {"method": "rVV10", "program": "VASP 6.6.1", "values": {"formation energy": -0.343}, "volume_above_measured_percent": 3.1}, {"method": "vdW-DF-cx", "program": "VASP 6.6.1", "values": {"formation energy": -0.401}, "volume_above_measured_percent": -0.5}, {"method": "vdW-DF2", "program": "VASP 6.6.1", "values": {"formation energy": -0.407}, "volume_above_measured_percent": 8.6}, {"method": "vdW-DF3-opt2", "program": "VASP 6.6.1", "values": {"formation energy": -0.4}, "volume_above_measured_percent": -0.3}, {"method": "BEEF-vdW, with its ensemble's spread", "program": "VASP 6.6.1", "relaxed_again_from": "r²SCAN+rVV10", "uncertainty_of_the_calculation": {"formation energy": 0.16}, "values": {"formation energy": -0.35}}], "meta-GGAs": [{"method": "LAK", "program": "VASP 6.6.1", "values": {"formation energy": -0.327}, "volume_above_measured_percent": 2.7}, {"method": "MS2", "program": "VASP 6.6.1", "values": {"formation energy": -0.368}, "volume_above_measured_percent": -0.9}, {"method": "OFR2", "program": "VASP 6.6.1", "notes": ["In our tests this functional took one or more elements, which it isn't run on, to energies that seem too low by over 0.1 eV per atom. A compound could do the same."], "values": {"formation energy": -0.433}, "volume_above_measured_percent": -2.6}, {"method": "revTPSS", "program": "VASP 6.6.1", "notes": ["In our tests this functional took one or more elements, which it isn't run on, to energies that seem too low by over 0.1 eV per atom. A compound could do the same."], "values": {"formation energy": -0.415}, "volume_above_measured_percent": -0.6}, {"method": "r²SCAN", "program": "our DFT code", "values": {"formation energy": -0.496, "cohesive energy": 2.54}, "volume_above_measured_percent": 0.0, "vCPU_hours": 0.039, "longest_run": "Our DFT code, r²SCAN single point with band energies (5 atoms, 240 k-points, bands at 118 k-points): 7 s on 4 vCPUs (AMD EPYC)"}, {"method": "r²SCAN", "program": "VASP 6.6.1", "values": {"formation energy": -0.493, "cohesive energy": 2.53}, "volume_above_measured_percent": -0.4}, {"method": "r²SCAN", "program": "ABINIT 10.8.3", "values": {"formation energy": -0.498}, "volume_above_measured_percent": 0.2}, {"method": "r²SCAN+D3", "program": "our DFT code", "values": {"formation energy": -0.494}, "volume_above_measured_percent": -2.2, "vCPU_hours": 0.042, "longest_run": "Our DFT code, r²SCAN+D3 relaxation (5 atoms, 196 k-points, 5 steps): 11 s on 4 vCPUs (AMD EPYC)"}, {"method": "r²SCAN+D4", "program": "our DFT code", "values": {"formation energy": -0.511}, "volume_above_measured_percent": -1.2, "vCPU_hours": 0.044, "longest_run": "Our DFT code, r²SCAN+D4 relaxation (5 atoms, 196 k-points, 5 steps): 11 s on 4 vCPUs (AMD EPYC)"}, {"method": "r²SCAN+rVV10", "program": "our DFT code", "values": {"formation energy": -0.486, "cohesive energy": 2.69}, "volume_above_measured_percent": -1.0, "vCPU_hours": 0.039, "longest_run": "Our DFT code, r²SCAN+rVV10 single point with band energies (5 atoms, 240 k-points, bands at 118 k-points): 7 s on 4 vCPUs (AMD EPYC)"}, {"method": "r²SCAN-L", "program": "VASP 6.6.1", "notes": ["In our tests this functional took one or more elements, which it isn't run on, to energies that seem too low by over 0.1 eV per atom. A compound could do the same."], "values": {"formation energy": -0.448}, "volume_above_measured_percent": -1.5}, {"method": "SCAN", "program": "VASP 6.6.1", "values": {"formation energy": -0.416}, "volume_above_measured_percent": -1.0}, {"method": "r²SCAN+rVV10, corrected for spin–orbit coupling", "program": "our DFT code", "structure_from": "r²SCAN+rVV10", "spin_orbit_shift_from": {"formation energy": "r²SCAN+rVV10+SOC in our DFT code", "cohesive energy": "r²SCAN+rVV10+SOC in our DFT code"}, "values": {"formation energy": -0.485}, "vCPU_hours": 0.026, "longest_run": "Our DFT code, r²SCAN+rVV10+SOC single point with band energies (5 atoms, 144 k-points, bands at 10 k-points): 7 s on 4 vCPUs (AMD EPYC)"}, {"method": "r²SCAN, corrected for spin–orbit coupling", "program": "our DFT code", "structure_from": "r²SCAN", "spin_orbit_shift_from": {"formation energy": "r²SCAN+SOC in our DFT code", "cohesive energy": "r²SCAN+SOC in our DFT code"}, "values": {"formation energy": -0.496}, "vCPU_hours": 0.024, "longest_run": "Our DFT code, r²SCAN+SOC single point with band energies (5 atoms, 144 k-points, bands at 10 k-points): 6 s on 4 vCPUs (AMD EPYC)"}], "hybrid functionals": [{"method": "HSE06", "program": "our DFT code", "values": {"formation energy": -0.482}, "volume_above_measured_percent": -0.2, "vCPU_hours": 0.19, "longest_run": "Our DFT code, HSE06 relaxation (5 atoms, 75 k-points, 3 steps): 14 s on 16 vCPUs (AMD EPYC)"}, {"method": "HSE06", "program": "VASP 6.6.1", "values": {"formation energy": -0.479}, "volume_above_measured_percent": -0.5}, {"method": "HSE06+D3", "program": "our DFT code", "values": {"formation energy": -0.477}, "volume_above_measured_percent": -6.4, "vCPU_hours": 0.4, "longest_run": "Our DFT code, HSE06+D3 relaxation (5 atoms, 75 k-points, 6 steps): 55 s on 16 vCPUs (AMD EPYC)"}, {"method": "HSEsol", "program": "our DFT code", "values": {"formation energy": -0.487}, "volume_above_measured_percent": -2.3, "vCPU_hours": 0.47, "longest_run": "Our DFT code, HSEsol relaxation (5 atoms, 75 k-points, 4 steps): 67 s on 16 vCPUs (AMD EPYC)"}, {"method": "PBE0", "program": "our DFT code", "values": {"formation energy": -0.498}, "volume_above_measured_percent": -0.4, "vCPU_hours": 0.29, "longest_run": "Our DFT code, PBE0 relaxation (5 atoms, 75 k-points, 4 steps): 27 s on 16 vCPUs (AMD EPYC)"}, {"method": "r²SCAN0", "program": "our DFT code", "values": {"formation energy": -0.576}, "volume_above_measured_percent": -1.1, "vCPU_hours": 0.39, "longest_run": "Our DFT code, r²SCAN0 relaxation (5 atoms, 75 k-points, 4 steps): 50 s on 16 vCPUs (AMD EPYC)"}, {"method": "r²SCANh", "program": "our DFT code", "values": {"formation energy": -0.528}, "volume_above_measured_percent": -0.4, "vCPU_hours": 0.51, "longest_run": "Our DFT code, r²SCANh relaxation (5 atoms, 75 k-points, 4 steps): 72 s on 16 vCPUs (AMD EPYC)"}, {"method": "HSE06, corrected for spin–orbit coupling", "program": "our DFT code", "structure_from": "HSE06", "spin_orbit_shift_from": {"formation energy": "r²SCAN+SOC in our DFT code"}, "values": {"formation energy": -0.481}, "vCPU_hours": 0.19, "longest_run": "Our DFT code, HSE06+SOC single point with band energies (5 atoms, 36 k-points, bands at 2 k-points): 37 s on 16 vCPUs (AMD EPYC)"}], "the RPA": [{"method": "RPA", "program": "VASP 6.6.1", "structure_from": "r²SCAN+rVV10", "uncertainty_of_the_calculation": {"formation energy": 0.03, "cohesive energy": 0.06}, "notes": ["The RPA's orbitals, r²SCAN's and not PBEsol's, were chosen here partly because they matched measured energies and volumes slightly better, in tests that may have included this crystal."], "values": {"formation energy": -0.53, "cohesive energy": 2.45}}], "quantum Monte Carlo and coupled clusters": [{"method": "AFQMC", "program": "Our DFT code; VASP 6.6.1", "structure_from": "r²SCAN+rVV10", "uncertainty_of_the_calculation": {"cohesive energy": 0.08}, "notes": ["Our DFT code calculated the energy by auxiliary-field quantum Monte Carlo (AFQMC) for the structure that r²SCAN+rVV10 relaxed, in a supercell of 15 atoms at one k-point, with a basis made from PBEsol's orbitals. VASP carried it to the infinite crystal by the random-phase approximation (RPA) on Hartree–Fock orbitals."], "values": {"cohesive energy": 2.61}}]}, "without_a_value": [{"methods": ["B3LYP in our DFT code"], "why": "It ran, and gave no value of this that we count. Its report says: Elemental Sb couldn't be calculated in B3LYP, so there is no formation energy."}, {"methods": ["diffusion Monte Carlo on cohesion, using Quantum ESPRESSO 7.5 only for DFT steps"], "why": "It gave no result. The calculation failed on Mg₃Sb₂ in P-3m1. It has almost no gap in LDA, whose orbitals this tool takes, and the tool is set up only for a clear one."}]}